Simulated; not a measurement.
{"formula": "Hf5Ru4Ir", "space_group": "P4/mmm", "property": "electric field gradients and quadrupole couplings", "method": {"name": "r²SCAN", "program": "dft", "known_error": "These runs use's own PAW data, which differ from the ground state's."}, "notes": ["The gradients are for atoms at rest. Vzz is the tensor's principal value of largest size. A coupling is the size of eQVzz/h, for the isotope's tabulated quadrupole moment Q (Stone, IAEA, INDC(NDS)-0833, 2021). A site's number counts its element's sites in the structure's order.", "Spin–orbit coupling is left out, which can move the gradients at and beside Hf and Ir. In our tests it moved some heavy elements' by next to nothing, and Bi's in Bi₂Se₃ by over half."], "caution": "Some of these results are doubtful; see the notes after them.", "values": {"sites": {"Hf1": {"Vzz_1e21_V_per_m2": null}, "Hf2": {"Vzz_1e21_V_per_m2": -0.41, "asymmetry": 0.0, "isotope": "177Hf", "quadrupole_coupling_size_MHz": 33.1, "highest_NQR_line_MHz": 7.09}, "Hf3": {"Vzz_1e21_V_per_m2": 2.65, "asymmetry": 0.0, "isotope": "177Hf", "quadrupole_coupling_size_MHz": 216, "highest_NQR_line_MHz": 46.3}, "Ru1": {"Vzz_1e21_V_per_m2": -0.27, "asymmetry": 0.0, "isotope": "101Ru", "quadrupole_coupling_size_MHz": 3.05, "highest_NQR_line_MHz": 0.915}, "Ru2": {"Vzz_1e21_V_per_m2": 0.65, "asymmetry": 0.0, "isotope": "101Ru", "quadrupole_coupling_size_MHz": 7.25, "highest_NQR_line_MHz": 2.17}, "Ir": {"Vzz_1e21_V_per_m2": -7.46, "asymmetry": 0.0, "Vzz_axis": "along c", "isotope": "191Ir", "quadrupole_coupling_size_MHz": 147, "highest_NQR_line_MHz": 73.6}}}, "structure": {"cell": {"a": 3.247, "c": 16.076}, "sites": [["Hf", "1a", 0, 0, 0], ["Hf", "2g", 0, 0, 0.1997], ["Hf", "2g", 0, 0, 0.3994], ["Ru", "2h", 0.5, 0.5, 0.1003], ["Ru", "2h", 0.5, 0.5, 0.3008], ["Ir", "1d", 0.5, 0.5, 0.5]], "relaxed_in": "r²SCAN", "starting_structure": "a calculated one from the Alexandria database"}, "ground_state": {"method": "r²SCAN", "program": "dft", "energy_above_hull_meV_per_atom": 22, "magnetic_order": "none"}, "notes_on_the_results": {"notes": ["In 10²¹ V/m², Vzz comes out as −0.23 (asymmetry 0.00) at Hf1. That isn't given as a value, since it changes much with the k-points.", "By Löwdin's projections in the DFT code, Ir's d orbitals hold 8.00 electrons, and dxy + dx²−y² − (dxz + dyz)/2 − dz² is +0.08, with z along the axis of Vzz. These counts move charge from anions to cations, so they compare only between sites with like neighbours, and to about 0.03 electron. A positive imbalance makes Vzz more positive, but uneven p orbitals, which aren't counted, often outweigh it.", "The gradient at Ir is less sure than the known error says.", "At Hf2, Hf3, Ru1 and Ru2, a coarser mesh of k-points may change the gradient by up to a quarter, or by 0.04 × 10²¹ V/m² where it is small."]}, "run_times": {"this_property": ["r²SCAN single point with electric field gradients (10 atoms, 2,352 k-points): 5.5 min on 4 vCPUs (Intel Xeon).", "r²SCAN single point with electric field gradients on a coarser k-mesh as a check (10 atoms, 1,176 k-points): 63 s on 4 vCPUs (Intel Xeon).", "r²SCAN single point (10 atoms, 484 k-points): 26 s on 4 vCPUs (AMD EPYC).", "Together these used 28 vCPU-minutes."]}}